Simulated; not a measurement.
{"formula": "Y2Te2Se", "space_group": "Ibam", "property": "band gap under pressure", "method": {"name": "r²SCAN+rVV10, from cells of slightly less and more volume with the shape and atoms relaxed, at 0 K", "program": "dft", "known_error": "In our tests of r²SCAN on nine mostly stiff crystals without moments, the gap's dE/d ln V was on average 1.0 eV from the measured one and its dE/dP 7 meV per GPa, though a soft crystal's error per GPa can be many times that."}, "caution": "Some of these results are doubtful; see the notes after them.", "values": {"gap_slope_with_pressure_meV_per_GPa": null, "gap_slope_with_log_volume_eV": null, "least_direct_gap_slope_with_log_volume_eV": null, "hydrostatic_bulk_modulus_GPa": 53.6}, "structure": {"cell": {"a": 8.115, "b": 11.53, "c": 6.517}, "sites": [["Y", "8j", 0.2433, 0.1024, 0], ["Te", "8j", 0.126, 0.3519, 0], ["Se", "4a", 0, 0, 0.25]], "relaxed_in": "r²SCAN+rVV10", "starting_structure": "a calculated one from the Alexandria database"}, "ground_state": {"method": "r²SCAN+rVV10", "program": "dft", "energy_above_hull_meV_per_atom": 88, "band_gap_eV": 0.07, "band_gap_with_spin_orbit_eV": 0.0, "magnetic_order": "none"}, "notes_on_the_results": {"notes": ["With 1% less and more volume (steps of 0.01 in ln V), and the shape and atoms relaxed, the pressure changes by +0.55 and −0.53 GPa, which is a bulk modulus of 53.6 GPa. Each 1% of volume changes a by 0.23%, b by 0.21% and c by 0.57%.", "The r²SCAN+rVV10 gap falls under 0.05 eV, which counts as none, when squeezed, so no slope is given. From the squeezed cell to the stretched one, the conduction bands begin −0.006, 0.072 and 0.146 eV above the top of the valence bands.", "Its elastic constants didn't settle whether the structure is mechanically stable, and these results are for it with its symmetry kept.", "Spin–orbit coupling closes the gap in r²SCAN+rVV10, so these values, which leave it out, may be far off.", "The remaining notes are on the crystal's structure and ground state.", "In r²SCAN+rVV10, a gap as narrow as this crystal's is often half the real one, or less."]}, "run_times": {"this_property": ["r²SCAN+rVV10 relaxation in a fixed cell, 6 runs (10 atoms, 360 k-points): from 12 s (1 step) to 26 s (4 steps) on 16 vCPUs (AMD EPYC), summing to 2.0 min.", "r²SCAN+rVV10 single point with band energies, 3 runs (10 atoms): from 7 s (72 k-points, bands at 72 k-points) to 15 s (144 k-points, bands at 131 k-points) on 16 vCPUs (AMD EPYC), summing to 36 s.", "Together these used 42 vCPU-minutes."]}}